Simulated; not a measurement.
{"formula": "VTe4O12", "space_group": "P1", "property": "Bader charges", "method": {"name": "r²SCAN, with Bader's analysis of the density", "program": "our DFT code", "known_error": "In our tests on over 100 crystals, our DFT code's and VASP's mean charges of an element differed by 0.01 e in the median, and by about 0.3 e at most, in perchlorates, where our DFT code's match a calculation with all the electrons."}, "notes": ["Sites are numbered by element in the order of the structure's list, and are given only where an element's atoms differ by 0.05 e or more.", "A Bader charge is not an oxidation state: in a salt it's usually smaller, and in an alloy it also counts how the atoms share the space.", "Our own script averages the atoms' charges, and gives any maximum of the density on a bond between two like atoms of a non-metal or metalloid to those atoms.", "The values leave out spin–orbit coupling.", "The remaining notes are on the crystal's structure and ground state.", "r²SCAN can choose the wrong magnetic order, or give one to a crystal that really has none."], "caution": "The crystal's structure or ground state is in some doubt; see the notes after the results.", "values": {"mean_charges_e": {"V": 2.16, "Te": 2.97, "O": -1.17}, "charges_of_unlike_sites_e": {"Te1": 3.35, "Te2": 2.52, "Te3": 3.45, "Te4": 2.56, "O1": -1.1, "O2": -1.21, "O3": -1.2, "O4": -1.15, "O5": -1.16, "O6": -1.18, "O7": -1.19, "O8": -1.14, "O9": -1.19, "O10": -1.24, "O11": -1.1, "O12": -1.17}, "mean_basin_volumes_Å3": {"V": 7.1, "Te": 12.4, "O": 14.4}}, "structure": {"cell": {"a": 5.029, "b": 5.789, "c": 8.09, "alpha": 77.93, "beta": 89.1, "gamma": 88.07}, "sites": [["V", "1a", 0.001, 0.0076, -0.0023], ["Te", "1a", 0.035, 0.3135, 0.6643], ["Te", "1a", 0.065, 0.4005, 0.2233], ["Te", "1a", 0.5016, 0.8499, 0.2148], ["Te", "1a", 0.4972, 0.7753, 0.6625], ["O", "1a", 0.1363, 0.2911, 0.9004], ["O", "1a", 0.1891, 0.0296, 0.2448], ["O", "1a", 0.1837, 0.6293, 0.6065], ["O", "1a", 0.3095, 0.8229, 0.0106], ["O", "1a", 0.322, 0.1381, 0.5961], ["O", "1a", 0.3636, 0.5389, 0.3091], ["O", "1a", 0.6392, 0.8539, 0.4345], ["O", "1a", 0.6993, 0.1201, 0.1062], ["O", "1a", 0.7066, 0.4679, 0.7091], ["O", "1a", 0.8156, 0.6999, 0.1389], ["O", "1a", 0.8848, 0.0052, 0.7862], ["O", "1a", 0.888, 0.3413, 0.4339]], "relaxed_in": "r²SCAN", "starting_structure": "a calculated one from the Alexandria database"}, "ground_state": {"method": "r²SCAN", "program": "our DFT code", "energy_above_hull_meV_per_atom": 120, "magnetic_order": "antiferromagnetic", "kind_of_order_is_decided_in_this_method": false}, "notes_on_the_results": {"notes": ["The remaining notes are on the crystal's structure and ground state.", "The magnetic order is undecided, since the lowest states are too close to rank with confidence.", "The gap depends on the order: in r²SCAN and on the same k-points, another state, with a net moment of 1.0 μB per formula unit, has a gap that is 0.12 eV narrower.", "Without a U, the gap in r²SCAN of a compound with moments on an open d shell can be several times too narrow."]}, "run_times": {"this_property": ["Our DFT code, r²SCAN single point with Bader charges (34 atoms, 96 k-points, spin-polarised): 2.4 min on 16 vCPUs (Intel Xeon)."]}}